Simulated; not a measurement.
{"formula": "La4RhSe3", "space_group": "Cmmm", "property": "plasma frequency and Fermi velocity", "method": {"name": "r²SCAN+rVV10", "program": "The DFT code and BoltzTraP2 26.3.1", "known_error": "In our tests on 28 metals, its plasma frequencies missed the measured ones by 13% in the median and were mostly too high, most of all in the magnets Fe and FeSn, at 1.7 and 2.6 times the measured."}, "notes": ["BoltzTraP2 interpolated the bands from 1088 irreducible k-points. The sums over the Fermi surface are at 300 K, without spin–orbit coupling. The plasma frequency is Drude's, unscreened. All electrons are taken to have one mean free path λ, which isn't calculated. Correlations that make electrons heavier are left out."], "structure": {"cell": {"a": 8.654, "b": 12.368, "c": 4.199}, "sites": [["La", "4g", 0.2762, 0, 0], ["La", "4j", 0, 0.2497, 0.5], ["Rh", "2c", 0.5, 0, 0.5], ["Se", "2d", 0, 0, 0.5], ["Se", "4e", 0.25, 0.25, 0]], "relaxed_in": "r²SCAN+rVV10", "starting_structure": "a calculated one from the Alexandria database"}, "values": {"plasma_frequency_eV": 2.5, "rms_fermi_velocity_1e5_m_per_s": 3.17, "resistivity_times_mean_free_path_1e-16_ohm_m2": 26.6, "lowest_plasma_frequency_eV": 1.86, "highest_plasma_frequency_eV": 3.16, "resistivity_times_mean_free_path_along_best_axis_1e-16_ohm_m2": 17.2, "resistivity_times_mean_free_path_along_worst_axis_1e-16_ohm_m2": 42.5}, "ground_state": {"method": "r²SCAN+rVV10", "program": "dft", "energy_above_hull_meV_per_atom": 44, "magnetic_order": "none"}, "notes_on_the_results": {"notes": ["The plasma frequency is 3.16 eV along c, 2.29 along a and 1.86 along b, with a root mean square of 2.50. On their own k-mesh, these sums have 0.67 states per eV and atom at the Fermi level.", "The resistivity times λ is 17.2 × 10⁻¹⁶ Ω m² along c, 32.4 along a and 42.5 along b, with a harmonic mean of 26.6."]}, "run_times": {"this_property": ["r²SCAN+rVV10 single point with band energies, 7 runs (8 atoms, 224 k-points): from 9 s (bands at 65 k-points) to 33 s (bands at 1,088 k-points) on 16 vCPUs (AMD EPYC), summing to 1.9 min.", "BoltzTraP2, band interpolation and Boltzmann transport, 4 runs (8 atoms, 4 bands): from 2 s (65 irreducible k-points) to 6 s (1,088 irreducible k-points) on 4 vCPUs (AMD EPYC), summing to 13 s.", "Together these used 32 vCPU-minutes."]}}